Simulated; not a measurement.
{"property": "hyperfine couplings of a paramagnetic defect, as ESR and ENDOR would see them", "host": "diamond", "formula": "C", "defect": "Co on a site of C", "symbol": "Co_C", "charge": 0, "spin_S": "1/2", "method": "Every coupling is calculated by DFT, and not measured, in the plane-wave PAW program VASP 6.6.1 (a patched build), with the tensors as in Szász, Hornos, Marsman and Gali (Phys. Rev. B 88, 075202). Each is under its method's name: the screened hybrid HSE06; DD-PBE0, an unscreened hybrid with a share of 1/ε∞ = 0.173 of exact exchange (with ε∞ from r²SCAN in our DFT code); the meta-GGA r²SCAN; or the GGA PBEsol. With less exact exchange a trapped carrier tends to spread further. The cell has 216 sites, on r²SCAN's lattice from our DFT code, with the Γ point alone, a cutoff of 400 eV and the PAW files C and Co_pv. The starting structure and the spin came from an earlier search over sites, shapes and spins, in r²SCAN and HSE06 in our DFT code. HSE06 relaxed it at that spin, aiming at forces under 0.05 eV/Å. Each method was then made self-consistent at that one structure and spin, from HSE06's orbitals. The contact term includes VASP's perturbative term for the core's polarisation at C and Co, which VASP finds with a GGA's potential in every method. The calculation is scalar-relativistic, with no spin–orbit coupling, and so has no g shift and no orbital term. It has no vibrations either. Nuclear spins, moments and abundances are from EasySpin's table, after Stone (IAEA INDC(NDS)-0658 and 0650).", "lab_check": "For transition-metal guests' own nuclei, the method missed its check against 28 measured couplings: HSE06's median error in a coupling's size was 39%, with 8 within 30%. DD-PBE0's was 39%, r²SCAN's 51% and PBEsol's 48%. Even the 16 d³ and d⁵ ions of V to Fe, which have little orbital moment, were all too small in size in HSE06, by 30 to 57%. The 5 d⁷ and d⁸ ions of Co, Ni and Cu, whose orbital term is left out, were all too large, by 15 to 216%. For nuclei other than transition-metal guests' own, the method passed its check against 73 measured couplings of 45 centres: HSE06's median error in a coupling's size was 7%, with 65 within 30%. DD-PBE0's was 7%, r²SCAN's 10% and PBEsol's 19%. HSE06's median error in 16 measured quadrupole couplings' sizes was 8%, and 58 of 71 centres had the point group of their source's model. Signs weren't checked, and many of the measured values were read from abstracts or from others' tables. Another 8 measured centres have no finished calculation.", "known_error": "In tests in HSE06 on a few centres, the largest coupling of the atom with the most spin changed by up to 7% in a cell twice as large (5 centres, in SiC, AlN, Si₃N₄ and HfO₂), by up to 3% with a higher cutoff and finer grids (9 centres), and by under 1% when relaxed further (10). In the first two of those tests, weaker couplings changed by up to 11% and 6%. All of those were at the Γ point. For five more centres in smaller cells of InGaZnO₄, In₂O₃ and ZnO, three of them at a mean-value point, the higher cutoff and finer grids changed none by over 4%. In narrower gaps the spin reaches further, and the errors are larger: for Se⁺ in Si, in PBEsol, 512 sites on a mesh changed the nearest Si's coupling by about 20%, and a weaker one by over a factor of two. Each PAW file was tested on a few small radicals or free ions, against all-electron X2C in PySCF in the same functional, with the coupling's operator by our own code. Each isotope below has VASP's error in a for the worst test with s-like spin, and for the worst with pure p or d spin, whose a comes from polarisation alone, where there was such a test. Those errors are percentages of the all-electron HSE06 value, and a positive one lies on the side away from zero. With p or d spin, much of r²SCAN's and PBEsol's difference from HSE06 in a is this error in the core's treatment, so b and the atoms' spins compare the functionals more fairly. The field gradients weren't tested in that way. Quadrupole couplings of B, Zn, Ga, Ge and In may be somewhat off. Searching 47 defects again, with three times the random moves, found a state that was over 0.1 eV lower at 5 of their 154 stable charges (3%), all in oxides.", "definitions": "Couplings are for H = S·A·I, with the state's whole spin S, and include the sign of the isotope's magnetic moment. The isotropic part a is the contact term. The axial part b is half of the dipolar principal value of largest size, so an axial tensor has a + 2b along its axis and a − b across it. At g = 2, 28.0 MHz splits a line by 1 mT. Vzz is the electric field gradient's principal value of largest size, and η is |Vxx − Vyy|/|Vzz|. In the methods other than HSE06, b and Vzz are from the principal values whose axes lie nearest to HSE06's. An atom's spin is the net spin, in electrons, of all the space that is nearer to it than to any other atom, so a vacancy's is shared among its neighbours. The parts by angular momentum are those within its PAW sphere, which misses much of a diffuse orbital and can take in some of a neighbour's. Places are in Å from the defect's middle. They and the axes are in the Cartesian frame of the primitive cell below. A small v is a vacancy.", "notes": ["Spin lies in the d shell of Co. Except in high-spin d⁵ and octahedral d³, the missing orbital term can change its couplings by up to a factor of three, or even their sign."], "structure_in_HSE06": {"in_words": "One Co lies on a 4-fold site of C, with 4 C at 1.73 to 1.75 Å.", "atoms_as_element_x_y_z_spin": ["Co 0.00 0.00 0.00 0.57", "C -0.88 -1.06 1.05 0.14", "C -0.89 1.05 -1.05 0.14", "C 1.08 -0.98 -0.97 -0.02", "C 1.09 0.97 0.98 -0.02"]}, "spin_on_all_atoms_by_element": {"HSE06": {"C": 0.43, "Co": 0.57}, "DD-PBE0": {"C": 0.47, "Co": 0.53}, "r²SCAN": {"C": 0.49, "Co": 0.51}, "PBEsol": {"C": 0.54, "Co": 0.46}}, "isotopes": {"⁵⁹Co": {"I": "7/2", "γ/2π_MHz/T": 10.077, "Q_barn": 0.42, "natural_abundance_percent": 100.0, "tests_on_radicals": {"with pure d spin": {"all_electron_a_in_HSE06_MHz": -307, "VASP's_error_percent": {"HSE06": 6, "r²SCAN": 34, "PBEsol": 7}}}}, "¹³C": {"I": "1/2", "γ/2π_MHz/T": 10.708, "natural_abundance_percent": 1.07, "tests_on_radicals": {"with s-like spin": {"all_electron_a_in_HSE06_MHz": 288, "VASP's_error_percent": {"HSE06": 1, "r²SCAN": 9, "PBEsol": 5}}, "with pure p spin": {"all_electron_a_in_HSE06_MHz": 83.2, "VASP's_error_percent": {"HSE06": 5, "r²SCAN": 40, "PBEsol": 19}}, "VASP's_error_in_b_in_HSE06_percent": 3}}}, "about_the_shells": "No symmetry was imposed on the runs. The approximate point group has those of the crystal's operations that keep the nearby atoms within 0.07 Å (0.2 Å in a flexible network, if its bonds match), and the main spins and their couplings within 15%, in HSE06 or on a mesh if one was run. Spins and tensors are averaged over it, since the supercell and its k-point often have less symmetry than the defect. Where they split like nuclei by more than that, the group found is too low. A shell is the nuclei of one element that lie about as far from the defect's middle and whose principal values match within about 5% of the largest, by symmetry or by chance. Its values are their mean, and its place, neighbours and axis are those of one of them. Only the defect's own atoms, those with the most spin and the most strongly coupled are given, and none that lies nearly as close to the defect's image in the next cell. The values are for one frozen structure, whose spin can be gathered on fewer atoms than ESR finds. A real centre that hops or tunnels between like distortions shows their average, and one on another of the host's sites may differ.", "approximate_point_group": "C2v", "shells": [{"nucleus": "⁵⁹Co", "count": 1, "role": "the defect's own and the one with the most spin in HSE06", "place_Å": "0.00 0.00 0.00", "neighbours": "4 C at 1.73 to 1.75 Å", "spin_on_each_atom": {"HSE06": 0.569, "DD-PBE0": 0.533, "r²SCAN": 0.506, "PBEsol": 0.462}, "spin_in_its_sphere_in_HSE06": {"s": 0.003, "p": 0.14, "d": 0.447}, "isotropic_a_MHz": {"HSE06": -30.9, "DD-PBE0": -29.7, "r²SCAN": -23.3, "PBEsol": -16.6}, "core's_part_of_a_in_HSE06_MHz": -101, "axial_b_MHz": {"HSE06": -136, "DD-PBE0": -132, "r²SCAN": -122, "PBEsol": -121}, "principal_values_in_HSE06_MHz": [-303, 230, -20.0], "quadrupole_coupling_eQVzz/h_MHz": {"HSE06": -164, "DD-PBE0": -162, "r²SCAN": -156, "PBEsol": -157}, "η_in_HSE06": 0.27}, {"nucleus": "¹³C", "count": 2, "place_Å": "-0.89 1.05 -1.05", "from_the_nearest_atom_with_the_most_spin_Å": 1.73, "neighbours": "3 C at 1.48 to 1.52 Å and 1 Co at 1.73 Å", "spin_on_each_atom": {"HSE06": 0.144, "DD-PBE0": 0.146, "r²SCAN": 0.152, "PBEsol": 0.145}, "spin_in_its_sphere_in_HSE06": {"s": 0.006, "p": 0.09}, "isotropic_a_MHz": {"HSE06": 22.8, "DD-PBE0": 20.0, "r²SCAN": 28.4, "PBEsol": 12.7}, "core's_part_of_a_in_HSE06_MHz": -20.8, "axial_b_MHz": {"HSE06": 18.6, "DD-PBE0": 18.7, "r²SCAN": 20.0, "PBEsol": 18.3}, "principal_values_in_HSE06_MHz": [59.9, 4.3, 4.09], "axis_of_b_in_HSE06": "-0.52 0.60 -0.60"}, {"nucleus": "¹³C", "count": 2, "place_Å": "-0.79 2.71 -2.71", "from_the_nearest_atom_with_the_most_spin_Å": 3.91, "neighbours": "4 C at 1.52 to 1.55 Å", "spin_on_each_atom": {"HSE06": 0.022, "DD-PBE0": 0.022, "r²SCAN": 0.025, "PBEsol": 0.024}, "spin_in_its_sphere_in_HSE06": {"s": 0.004, "p": 0.013}, "isotropic_a_MHz": {"HSE06": 23.8, "DD-PBE0": 23.9, "r²SCAN": 27.7, "PBEsol": 24.8}, "core's_part_of_a_in_HSE06_MHz": -2.46, "axial_b_MHz": {"HSE06": 2.84, "DD-PBE0": 2.89, "r²SCAN": 3.17, "PBEsol": 2.99}, "principal_values_in_HSE06_MHz": [29.4, 21.0, 20.8], "axis_of_b_in_HSE06": "0.50 -0.61 0.61"}, {"nucleus": "¹³C", "count": 2, "place_Å": "1.08 -0.98 -0.97", "from_the_nearest_atom_with_the_most_spin_Å": 1.75, "neighbours": "3 C at 1.51 to 1.52 Å and 1 Co at 1.75 Å", "spin_on_each_atom": {"HSE06": -0.019, "DD-PBE0": -0.011, "r²SCAN": -0.008, "PBEsol": 0.002}, "spin_in_its_sphere_in_HSE06": {"s": -0.003, "p": -0.021}, "isotropic_a_MHz": {"HSE06": -18.4, "DD-PBE0": -15.0, "r²SCAN": -13.9, "PBEsol": -9.51}, "core's_part_of_a_in_HSE06_MHz": 4.16, "axial_b_MHz": {"HSE06": -1.98, "DD-PBE0": -1.25, "r²SCAN": -0.92, "PBEsol": -0.17}, "principal_values_in_HSE06_MHz": [-22.4, -17.6, -15.3], "axis_of_b_in_HSE06": "-0.55 0.59 0.59"}, {"nucleus": "¹³C", "count": 4, "place_Å": "1.90 -1.80 0.00", "from_the_nearest_atom_with_the_most_spin_Å": 2.62, "neighbours": "4 C at 1.51 to 1.55 Å", "spin_on_each_atom": {"HSE06": 0.012, "DD-PBE0": 0.012, "r²SCAN": 0.013, "PBEsol": 0.013}, "spin_in_its_sphere_in_HSE06": {"s": 0.002, "p": 0.006}, "isotropic_a_MHz": {"HSE06": 10.5, "DD-PBE0": 10.3, "r²SCAN": 11.6, "PBEsol": 9.87}, "core's_part_of_a_in_HSE06_MHz": -1.27, "axial_b_MHz": {"HSE06": 1.61, "DD-PBE0": 1.6, "r²SCAN": 1.64, "PBEsol": 1.55}, "principal_values_in_HSE06_MHz": [13.7, 9.22, 8.59], "axis_of_b_in_HSE06": "0.68 -0.59 0.44"}, {"nucleus": "¹³C", "count": 4, "place_Å": "-2.59 0.89 -2.70", "from_the_nearest_atom_with_the_most_spin_Å": 3.84, "neighbours": "4 C at 1.53 to 1.55 Å", "spin_on_each_atom": {"HSE06": 0.007, "DD-PBE0": 0.008, "r²SCAN": 0.008, "PBEsol": 0.008}, "spin_in_its_sphere_in_HSE06": {"s": 0.001, "p": 0.004}, "isotropic_a_MHz": {"HSE06": 7.7, "DD-PBE0": 7.76, "r²SCAN": 8.97, "PBEsol": 7.85}, "core's_part_of_a_in_HSE06_MHz": -0.87, "axial_b_MHz": {"HSE06": 1.08, "DD-PBE0": 1.11, "r²SCAN": 1.21, "PBEsol": 1.19}, "principal_values_in_HSE06_MHz": [9.86, 6.73, 6.51], "axis_of_b_in_HSE06": "0.61 -0.48 0.63"}, {"nucleus": "¹³C", "count": 4, "place_Å": "-1.69 0.02 -1.81", "from_the_nearest_atom_with_the_most_spin_Å": 2.48, "neighbours": "4 C at 1.52 to 1.56 Å", "spin_on_each_atom": {"HSE06": -0.003, "DD-PBE0": -0.003, "r²SCAN": -0.004, "PBEsol": 0.0}, "spin_in_its_sphere_in_HSE06": {"s": -0.001, "p": -0.005}, "isotropic_a_MHz": {"HSE06": -7.87, "DD-PBE0": -7.16, "r²SCAN": -7.98, "PBEsol": -5.27}, "core's_part_of_a_in_HSE06_MHz": 0.92, "axial_b_MHz": {"HSE06": 0.58, "DD-PBE0": 0.57, "r²SCAN": 0.57, "PBEsol": 0.56}, "principal_values_in_HSE06_MHz": [-8.75, -8.14, -6.72], "axis_of_b_in_HSE06": "0.72 -0.20 0.66"}, {"nucleus": "¹³C", "count": 4, "place_Å": "0.99 2.68 -0.90", "from_the_nearest_atom_with_the_most_spin_Å": 2.99, "neighbours": "4 C at 1.54 to 1.55 Å", "spin_on_each_atom": {"HSE06": 0.004, "DD-PBE0": 0.004, "r²SCAN": 0.005, "PBEsol": 0.005}, "spin_in_its_sphere_in_HSE06": {"s": 0.001, "p": 0.002}, "isotropic_a_MHz": {"HSE06": 4.75, "DD-PBE0": 4.87, "r²SCAN": 5.72, "PBEsol": 4.94}, "core's_part_of_a_in_HSE06_MHz": -0.37, "axial_b_MHz": {"HSE06": 0.82, "DD-PBE0": 0.8, "r²SCAN": 0.8, "PBEsol": 0.73}, "principal_values_in_HSE06_MHz": [6.4, 4.25, 3.62], "axis_of_b_in_HSE06": "0.40 0.90 0.18"}], "agreement_between_methods": {"about": "Each is against HSE06. The overlap is 1 − Σ|s − s′|/Σ(|s| + |s′|) over all atoms, and is 1 where their spins are the same. The counts and the mean are over the shells above that have a principal value of 5 MHz or more in HSE06, and the mean is of the changes' sizes, in the principal value whose axis lies nearest to that of HSE06's largest.", "DD-PBE0": {"overlap_of_the_atoms'_spins": 0.97, "shells_with_the_same_sign_of_a": "8 of 8", "same_strongest_shell": true, "mean_change_in_the_largest_principal_value_percent": 5}, "r²SCAN": {"overlap_of_the_atoms'_spins": 0.94, "shells_with_the_same_sign_of_a": "8 of 8", "same_strongest_shell": true, "mean_change_in_the_largest_principal_value_percent": 14}, "PBEsol": {"overlap_of_the_atoms'_spins": 0.9, "shells_with_the_same_sign_of_a": "8 of 8", "same_strongest_shell": true, "mean_change_in_the_largest_principal_value_percent": 16}}, "host_crystal": {"space_group": "Fd-3m", "primitive_cell_Å": ["0.0000 1.7799 -1.7799", "-1.7799 -1.7799 0.0000", "0.0000 1.7799 1.7799"], "supercell_matrix": [[-3, 0, 3], [-3, 0, -3], [-3, -6, -3]], "nearest_image_Å": 10.7}, "run_times": ["a rough start in PBEsol or PBEsol+U, an HSE06 relaxation, and the couplings in HSE06 and then in the three other methods, in VASP (216 atoms): 2,215 s on 16 vCPUs (Intel Xeon)."]}